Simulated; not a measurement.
{"formula": "Ti2ZnAl", "space_group": "P4/mmm", "property": "plasma frequency and Fermi velocity", "method": {"name": "r²SCAN", "program": "The DFT code and BoltzTraP2 26.3.1", "known_error": "In our tests on 28 metals, its plasma frequencies missed the measured ones by 13% in the median and were mostly too high, most of all in the magnets Fe and FeSn, at 1.7 and 2.6 times the measured."}, "notes": ["BoltzTraP2 interpolated the bands from 300 irreducible k-points. The sums over the Fermi surface are at 300 K, without spin–orbit coupling. The plasma frequency is Drude's, unscreened. All electrons are taken to have one mean free path λ, which isn't calculated. Correlations that make electrons heavier are left out.", "These are the figures of the magnetic order that is given, and can change much with that order.", "The remaining notes are on the crystal's structure and ground state.", "A non-collinear magnetic order, of which none was calculated, may be lower.", "r²SCAN can give a metal moments that are too large, or that the real one lacks, and can choose the wrong order."], "caution": "The crystal's structure or ground state is in some doubt; see the notes after the results.", "structure": {"cell": {"a": 2.804, "c": 8.048}, "sites": [["Ti", "2g", 0, 0, 0.2429], ["Zn", "1c", 0.5, 0.5, 0], ["Al", "1d", 0.5, 0.5, 0.5]], "relaxed_in": "r²SCAN", "starting_structure": "a calculated one from the Open Quantum Materials Database"}, "values": {"plasma_frequency_eV": 4.08, "rms_fermi_velocity_1e5_m_per_s": 4.71, "resistivity_times_mean_free_path_1e-16_ohm_m2": 14.8, "lowest_plasma_frequency_eV": 3.37, "highest_plasma_frequency_eV": 4.39, "resistivity_times_mean_free_path_along_best_axis_1e-16_ohm_m2": 13.0, "resistivity_times_mean_free_path_along_worst_axis_1e-16_ohm_m2": 20.6, "spin_polarisation_of_current_percent": -1}, "ground_state": {"method": "r²SCAN", "program": "dft", "energy_above_hull_meV_per_atom": 1, "magnetic_order": "ferromagnetic", "kind_of_order_is_decided_in_this_method": false}, "notes_on_the_results": {"notes": ["The plasma frequency is 4.39 eV in the ab plane and 3.37 along c, with a root mean square of 4.08.", "The resistivity times λ is 13.0 × 10⁻¹⁶ Ω m² in the ab plane and 20.6 along c, with a harmonic mean of 14.8.", "The mean plasma frequency is 2.86 eV for the majority spin and 2.90 eV for the minority spin, which add in squares. In these sums the two spins have 0.30 and 0.15 states per eV and atom, with root-mean-square velocities of 4.08 and 5.74 × 10⁵ m/s. With one relaxation time, the current's spin polarisation is 1%, in favour of the minority spin.", "The remaining notes are on the crystal's structure and ground state.", "The magnetic order is undecided, since the lowest states are too close to rank with confidence."]}, "run_times": {"this_property": ["r²SCAN single point with band energies, 3 runs (4 atoms, 3,456 k-points, spin-polarised): from 10 s (bands at 126 k-points) to 12 s (bands at 320 k-points) on 16 vCPUs (AMD EPYC), summing to 34 s.", "BoltzTraP2, band interpolation and Boltzmann transport, 2 runs (4 atoms, 12 bands): 22 s (126 irreducible k-points) and 23 s (300 irreducible k-points) on 4 vCPUs (Intel Xeon).", "Together these used 12 vCPU-minutes."]}}